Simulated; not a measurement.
{"formula": "CeTiF6", "space_group": "Immm", "property": "magnetic ground state among collinear orders", "method": {"name": "r²SCAN+U (U = 1 eV on Ce and 1.4 eV on Ti)", "program": "dft", "known_error": "On oxides and halides of Ce and uranium we have tested it on only two measured magnets, which are too few to give its error."}, "notes": ["The moments are spins alone, and a site's is that within a sphere whose radius is about 0.4 of its atom's shortest bond.", "In our tests on five chlorides and bromides, the gap in r²SCAN with a U was up to 1.5 eV too narrow. We have tested no fluoride, whose gap may be several eV too narrow."], "caution": "Some of these results are doubtful; see the notes after them.", "structure": {"cell": {"a": 5.983, "b": 6.129, "c": 8.584}, "sites": [["Ce", "2a", 0, 0, 0], ["Ti", "2c", 0.5, 0.5, 0], ["F", "4i", 0, 0, 0.2669], ["F", "8n", 0.2732, 0.2677, 0]], "relaxed_in": "r²SCAN+U (U = 1 eV on Ce and 1.4 eV on Ti)", "starting_structure": "a calculated one, made by putting other elements into a structure from the Materials Project or the Crystallography Open Database and relaxing it with the learned potential PET-OMat"}, "values": {"magnetic_order": "ferromagnetic", "kind_of_order_is_decided_in_this_method": false, "net_moment_μB_per_formula_unit": 2.0, "magnetisation_T": 0.15, "site_moments_μB": {"Ce": 0.94, "Ti": 0.72}, "list_of_orders": [{"order": "parallel spins", "energy_meV_per_magnetic_atom": 0}, {"order": "spins opposed in all of the Ti–Ti pairs at 5.98 Å, half at 6.06 Å and none at 6.13 Å", "energy_meV_per_magnetic_atom": 0.1}, {"order": "spins opposed in all of the Ti–Ti pairs at 5.98 Å, half at 6.06 Å and all at 6.13 Å", "energy_meV_per_magnetic_atom": 0.2}, {"order": "spins opposed in none of the Ti–Ti pairs at 5.98 Å, all at 6.06 Å and none at 6.13 Å", "energy_meV_per_magnetic_atom": 0.3}, {"order": "Ce opposed to Ti", "energy_meV_per_magnetic_atom": 1.1}]}, "ground_state": {"method": "r²SCAN+U", "program": "dft", "energy_above_hull_meV_per_atom": 80}, "notes_on_the_results": {"notes": ["By their coarse meshes of k-points, the list's energies can be several meV off.", "The crystal's relaxation began in space group Fm-3m with 8 atoms in the primitive cell, and didn't keep that symmetry.", "The magnetic order is undecided, since the lowest states are too close to rank with confidence. One of them has opposed spins and no net moment, and the values are for another.", "This is the lowest state found from ten collinear starts. The list's distances and energies, per Ce or Ti atom, are from rougher runs with fewer k-points, on the structure relaxed from parallel spins. With the full k-points, and relaxed only where that promised a gain, the best other state of short period (spins opposed in all of the pairs at 5.98 Å, half at 6.06 Å and all at 6.13 Å) lies 0.2 meV per Ce or Ti atom higher. An order that turns over less often, as with two layers up and two down, or unevenly, as with one spin in four, lies closer to parallel spins, at +0.2 meV per Ce or Ti atom with the full k-points, but isn't counted as the best other state. The gap depends on the order: in r²SCAN+U and on the same k-points, another state, with opposed spins and no net moment, has a gap that is 0.09 eV wider. The list leaves out further states, from +0.6 up.", "The electrons with a U may settle in several states, and this is the lowest that a search found in this cell. The orbitals with a U have less symmetry than the starting structure, and the atoms were free to follow. An order of f orbitals can distort a crystal far more here than it really does. The moment on Ce is the spin alone, without the orbital moment, which opposes the spin and is usually larger. A run that starts from free atoms' orbitals, with high parallel spins, ends instead in a metal. That lies 74 meV per atom above the lowest state that a search of the orbitals finds, with both on a starting guess that a learned potential had relaxed and DFT hadn't."]}}